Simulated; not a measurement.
{"formula": "Er2Cu(SO4)2(TeO3)2", "space_group": "P-1", "property": "lattice thermal conductivity", "of": {"temperature_K": 300}, "method": {"name": "the phonons' Boltzmann equation with three-phonon, four-phonon and isotope scattering but none by spins, and wave-like tunnelling between branches, on forces from r²SCAN", "program": "Our DFT code, phono3py 4.13 and FourPhonon 1.3, with our own scripts for the force constants", "known_error": "In our test of r²SCAN near 300 K on 44 crystals that are bonded in three dimensions, it lay typically 13% above single crystals' measured values and 50% above polycrystals', and one in ten was off by a factor of 2. None of those was a metal or a magnet, or held hydrogen."}, "notes": ["The conductivity is a mean over directions, for the perfect lattice as it is at 0 K, whether or not that survives to this temperature.", "The force constants were fitted to the forces in 70 randomly displaced supercells, with Born charges found by perturbation theory in our DFT code with PBEsol+U, on the crystal as relaxed in that, with a U of 7 eV on Cu.", "The forces are those of the antiferromagnetic state that was calculated, at 0 K. Heat that the spins carry is left out, and so is their scattering of phonons. That scattering would lower the lattice's part, above all where the spins are disordered. In our test at 300 K, MnF₂, MnO and MnTe, and NiO and Fe₂O₃ with a U, came out at 0.7 to 1.4 times their measured conductivities, but Cr₂O₃ at 3.4 times.", "The strongest bonds set the cubic forces' share, which says little of a loosely held atom.", "The carriers' medians are weighted by the heat that each mode carries, and that of the free path needn't be the product of the other two. These medians follow whichever modes still carry the heat, so more scattering can raise them.", "Branches are counted from the lowest at each wavevector.", "The phonons' mesh has 315 wavevectors, and a listed mode's share of the heat is that of all its equivalent wavevectors together. The modes nearest Γ also stand for the longer waves that the mesh misses, so their shares, and those of the lowest frequencies, depend on the mesh.", "Tunnelling between branches is in the conductivity, and is left out of the shares of the heat and of the medians.", "The 4f levels of Er, which scatter phonons and hold heat in a real crystal, are left out.", "An element's sites are numbered in the order in which the structure lists them.", "The heat capacity and the diffusivity too are the vibrations' alone.", "Wavevectors q are in the reciprocal axes of the conventional cell.", "Our tests of these vibrations against measurement had no crystal with a partly filled 4f shell in the core.", "The values leave out spin–orbit coupling.", "The remaining notes are on the crystal's structure and ground state.", "Er is calculated as trivalent, with its 4f electrons held in the core, so their moment and levels are left out. Its PAW file is pslibrary's, regenerated with an added f projector that was set by agreement with VASP.", "The ground state's values with spin–orbit coupling are our DFT code's without it, plus the changes that VASP finds in r²SCAN, since our DFT code can't add it with our PAW files that hold 4f electrons in the core.", "r²SCAN can choose the wrong magnetic order, or give one to a crystal that really has none."], "caution": "The crystal's structure or ground state is in some doubt; see the notes after the results.", "values": {"conductivity_W_per_m_K": 2.3, "conductivity_by_axis_W_per_m_K": {"a": 2.7, "b": 1.9, "c": 1.9}, "principal_conductivities_W_per_m_K": [1.7, 2.2, 2.8], "isotopically_pure_conductivity_W_per_m_K": 2.3, "conductivity_in_100_nm_grains_W_per_m_K": 1.8, "conductivity_by_axis_within_one_100_nm_grain_W_per_m_K": {"a": 2.2, "b": 1.5, "c": 1.5}, "frequency_below_which_heat_is_carried_in_100_nm_grains_cm-1": {"50%": 53, "90%": 275}, "percent_of_heat_by_the_lowest_three_branches_in_100_nm_grains": 68, "lattice_thermal_diffusivity_mm2_per_s": 1.0, "isochoric_heat_capacity_MJ_per_m3_K": 2.24, "heat_carriers": {"median_free_path_nm": 21, "median_speed_km_per_s": 2.4, "median_lifetime_ps": 7.8, "percent_of_heat_capacity_that_carries_half_the_heat": 0.81}, "frequency_below_which_heat_is_carried_cm-1": {"50%": 45, "90%": 199}, "percent_of_heat_by_frequency_cm-1": {"0 to 50": 58, "50 to 100": 22, "100 to 150": 6, "150 to 200": 3, "200 to 250": 2, "250 to 300": 1, "300 to 350": 1, "350 to 400": 1, "400 to 450": 1, "over 450": 4}, "percent_of_heat_by_branch": {"1": 27, "2": 29, "3": 19, "4": 2, "5": 2, "6": 1, "7 to 63": 19}, "modes_that_carry_the_most_heat": [{"branch": 3, "at": "q = (1/9, 0, 0)", "equivalent_wavevectors": 2, "frequency_cm-1": 36, "speed_km_per_s": 4.4, "lifetime_ps": 22, "percent_of_heat": 3.6}, {"branch": 2, "at": "q = (1/9, 0, 0)", "equivalent_wavevectors": 2, "frequency_cm-1": 22, "speed_km_per_s": 3.0, "lifetime_ps": 30, "percent_of_heat": 2.4}, {"branch": 2, "at": "q = (0, 1/7, 0)", "equivalent_wavevectors": 2, "frequency_cm-1": 19, "speed_km_per_s": 2.7, "lifetime_ps": 39, "percent_of_heat": 2.1}, {"branch": 3, "at": "q = (0, 0, 1/5)", "equivalent_wavevectors": 2, "frequency_cm-1": 37, "speed_km_per_s": 3.7, "lifetime_ps": 17, "percent_of_heat": 2.1}, {"branch": 3, "at": "q = (0, 1/7, 0)", "equivalent_wavevectors": 2, "frequency_cm-1": 31, "speed_km_per_s": 4.3, "lifetime_ps": 14, "percent_of_heat": 2.0}, {"branch": 3, "at": "q = (0, 1/7, 1/5)", "equivalent_wavevectors": 2, "frequency_cm-1": 38, "speed_km_per_s": 4.1, "lifetime_ps": 11, "percent_of_heat": 1.8}, {"branch": 2, "at": "q = (1/9, 1/7, 1/5)", "equivalent_wavevectors": 2, "frequency_cm-1": 27, "speed_km_per_s": 2.7, "lifetime_ps": 26, "percent_of_heat": 1.7}, {"branch": 2, "at": "q = (1/9, 0, 1/5)", "equivalent_wavevectors": 2, "frequency_cm-1": 25, "speed_km_per_s": 2.3, "lifetime_ps": 36, "percent_of_heat": 1.6}], "heat_capacity_weighted_anharmonic_linewidth_percent_of_frequency": 2.5, "cubic_forces_at_classical_thermal_displacements_percent_of_harmonic": 13, "four_phonon_percent_of_heat_carrying_phonons_scattering": 15, "tunnelling_percent_of_conductivity": 13}, "structure": {"cell": {"a": 5.139, "b": 7.79, "c": 8.068, "alpha": 62.44, "beta": 74.02, "gamma": 85.17}, "sites": [["Er", "2i", 0.0657, 0.2506, 0.5212], ["Cu", "1a", 0, 0, 0], ["Te", "2i", 0.4931, 0.726, 0.1545], ["S", "2i", 0.2581, 0.7466, 0.749], ["O", "2i", 0.1431, 0.7424, 0.9377], ["O", "2i", 0.1481, 0.5843, 0.7364], ["O", "2i", 0.176, 0.9226, 0.5923], ["O", "2i", 0.2517, 0.9275, 0.1588], ["O", "2i", 0.2507, 0.5581, 0.3902], ["O", "2i", 0.2709, 0.1874, 0.7534], ["O", "2i", 0.4446, 0.2603, 0.289]], "relaxed_in": "r²SCAN", "starting_structure": "a measured one from the Crystallography Open Database"}, "ground_state": {"method": "r²SCAN", "program": "our DFT code", "energy_above_hull_meV_per_atom": 0, "magnetic_order_without_4f_moments": "antiferromagnetic"}, "notes_on_the_results": {"notes": ["The direction of the lowest principal value lies 28° from b.", "The conductivity would be 18% higher without four-phonon scattering, and unchanged in the relaxation-time approximation.", "Our own correction for the longest sound waves, which phono3py's mesh samples poorly, gives 14% of the conductivity.", "The grains' walls are taken to scatter every phonon. The conductivity in grains includes 0.29 W/(m K) of tunnelling, which was calculated again with the walls' scattering added to the modes' widths. The values by axis within one grain include tunnelling.", "Tunnelling isn't calculated again for the mean values without four-phonon scattering and with one isotope of each element, but is held at 0.28 W/(m K).", "By the fitted force constants, the lowest optical mode at Γ is 77 cm⁻¹, with 44% of its kinetic energy on O (20% on O2 and 11% on O7), 38% on Er and 12% on Te; and the lowest mode of the waves that double the cell, at q = (0, 1/2, 1/2), is 39 cm⁻¹, with 43% of its kinetic energy on Te, 27% on Er and 19% on O. Under 40 cm⁻¹ the fit can be off by tens of cm⁻¹, and can hide a weak instability. A mode can be low because its atoms are heavy, so these shares needn't show which atom is held most loosely.", "A separate calculation of its harmonic spectrum, by frozen waves, found no imaginary mode at its own wavevectors.", "The remaining notes are on the crystal's structure and ground state.", "Without a U, the gap in r²SCAN of a compound with moments on an open d shell can be several times too narrow."]}, "run_times": {"this_property": ["Drawing of randomly displaced supercells: 7 s on 4 vCPUs (AMD EPYC).", "Our DFT code, r²SCAN single point, 74 runs (spin-polarised): from 35 s (126 atoms, 4 k-points) to 5.8 min (210 atoms, 9 k-points) on 16 vCPUs, summing to 2.1 h.", "Our DFT code, PBEsol+U single point, 3 runs (42 atoms, spin-polarised): from 28 s (3×3×3 k-mesh) to 65 s (100 k-points) on 16 vCPUs (AMD EPYC), summing to 2.2 min.", "Our DFT code, PBEsol+U search for the lowest filling of the orbitals (42 atoms, 8 k-points, spin-polarised, light settings): 55 s on 4 vCPUs (AMD EPYC).", "Our DFT code, PBEsol+U relaxation (42 atoms, 3×3×3 k-mesh, spin-polarised, 10 steps): 5.5 min on 16 vCPUs (AMD EPYC).", "Our DFT code, PBEsol+U single point with band energies, 2 runs (42 atoms, 100 k-points, spin-polarised): 2.5 min (bands at 60 k-points) and 3.2 min (bands at 98 k-points) on 16 vCPUs (AMD EPYC).", "Our DFT code, PBEsol+U DFPT permittivity and Born charges with their ground state (42 atoms, 36 k-points, 4×4×4 k-mesh for the field's response in a reduced basis, spin-polarised): 9.7 min on 32 vCPUs (AMD EPYC).", "phono3py and FourPhonon, phonon Boltzmann transport with three-phonon scattering and randomly sampled four-phonon processes, after a fit of force constants to given forces (21 atoms, 315 three-phonon q-points): 19 min on 16 vCPUs (AMD EPYC).", "Together these used 47 vCPU-hours."]}}